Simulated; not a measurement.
{"formula": "NaYbIrH6", "space_group": "F-43m", "property": "Mössbauer parameters", "of": {"nucleus": "193Ir"}, "method": {"name": "r²SCAN", "program": "dft", "known_error": "In our tests its isomer shifts missed 7 measured ones by 0.12 mm/s on average, of a range of 2.5, but none was in an alloy."}, "notes": ["The parameters are for atoms at rest. They are calculated with harder PAW data than usual. Velocities are for the γ ray of 73 keV.", "The isomer shift is against Ir metal, from the density at the nucleus by a straight line that is fitted to the measured shifts of 7 sites. So few sites make the known error itself unsure, and five of them are complex ions, which we calculated in salts of our own choice.", "The values leave out spin–orbit coupling.", "The remaining notes are on the crystal's structure and ground state.", "r²SCAN binds trivalent Yb too weakly, by about 0.6 eV for each Yb atom beyond its usual error, and divalent YbCl₂ by 0.4, in our tests against measurement.", "r²SCAN puts ytterbium's filled 4f states too high, so the real gap may be much wider than r²SCAN's."], "structure": {"cell": {"a": 7.128}, "sites": [["Na", "4a", 0, 0, 0], ["Yb", "4b", 0.5, 0.5, 0.5], ["Ir", "4c", 0.25, 0.25, 0.25], ["H", "24g", 0.0152, 0.25, 0.25]], "relaxed_in": "r²SCAN", "starting_structure": "a guess, made by putting other elements into another crystal's structure, and relaxing or resizing it with learned potentials"}, "values": {"sites": {"Ir": {"isomer_shift_mm_per_s": 0.5, "quadrupole_splitting_mm_per_s": 0}}}, "ground_state": {"method": "r²SCAN", "program": "dft", "energy_above_hull_meV_per_atom": 0, "magnetic_order": "none"}, "notes_on_the_results": {"notes": ["By Löwdin's projections, Ir's d orbitals hold 8.04 electrons. These counts move charge from anions to cations, so they compare only between sites with like neighbours, and to about 0.03 electron.", "The remaining notes are on the crystal's structure and ground state.", "Spin–orbit coupling takes the ground state's density of states at the Fermi level from 0.00 to 1.96 per eV per atom."]}, "run_times": {"this_property": ["r²SCAN single point with electric field gradients, 2 runs (9 atoms, 800 eV cutoff): 67 s (13×13×13 k-mesh) and 75 s (16×16×16 k-mesh) on 4 vCPUs (Intel Xeon).", "r²SCAN single point (9 atoms, 1,024 k-points): 10 s on 4 vCPUs (AMD EPYC).", "Together these used 10 vCPU-minutes."]}}